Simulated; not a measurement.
{"formula": "SrAl2Si2O8", "space_group": "C2/c", "property": "Seebeck coefficient against doping and temperature", "of": {"carriers": "holes"}, "method": {"name": "Boltzmann equation at a constant relaxation time, on r²SCAN's bands with spin–orbit coupling", "program": "The DFT code and BoltzTraP2 26.3.1", "known_error": "In our only tests with gaps over 1 eV in r²SCAN, on three oxides and TiCoSb, whose gaps reach 2.2 eV, it fell short of all 14 measured coefficients, typically by a third. Our checks add no k-points between the lines that a note describes, so a value can occasionally be off by several times what they show, above all where many bands cross near an edge, as in a supercell."}, "notes": ["Each mass is that of one parabolic band with as many holes and the same conductivity or Seebeck coefficient.", "The values without an axis are for grains of all orientations side by side. In so low a symmetry the axes are the conductivity's principal ones, which are found anew at each doping and temperature.", "While one sign of carrier conducts, the coefficient depends on how the relaxation time changes with energy, and not on its length. The second set of values has scattering in proportion to the density of states, which in doped crystals missed measurements by more, nearly always falling short, and sometimes had the wrong sign.", "Doping only moves the Fermi level in the static crystal's bands, which is crude at 10²¹ per cm³. Phonon drag and polarons are left out, and whether the crystal can be so doped or so heated isn't calculated.", "The remaining notes are on the crystal's structure and ground state.", "A real form can lie above another if it is made at high pressure or temperature. DFT can also misrank two forms, as r²SCAN puts rutile above anatase, and hcp Co above bcc.", "The gap in r²SCAN is typically 20 to 30% too narrow, by our tests."], "caution": "Some of these results are doubtful; see the notes after them.", "values": {"net_doping_per_cm3": [1e+18, 1e+19, 1e+20, 1e+21], "seebeck_coefficient_microvolt_per_K": {"300 K": [747, 548, 349, 141], "600 K": [785, 587, 388, 188], "900 K": [832, 634, 436, 240]}, "seebeck_coefficient_with_scattering_by_density_of_states_microvolt_per_K": {"300 K": [757, 559, 360, 154], "600 K": [799, 600, 402, 202], "900 K": [841, 642, 444, 248]}, "seebeck_coefficient_by_axis_microvolt_per_K": {"best conducting": {"300 K": [746, 548, 348, 138], "600 K": [779, 580, 381, 180], "900 K": [825, 626, 428, 234]}, "second": {"300 K": [758, 560, 361, 154], "600 K": [812, 614, 415, 218], "900 K": [865, 666, 468, 270]}, "third": {"300 K": [736, 538, 339, 134], "600 K": [772, 573, 374, 172], "900 K": [801, 602, 404, 204]}}, "conductivity_over_relaxation_time_1e18_per_ohm_m_s": {"300 K": [0.0022, 0.022, 0.22, 1.9], "600 K": [0.0014, 0.014, 0.14, 1.2], "900 K": [0.0011, 0.011, 0.11, 0.98]}, "conductivity_over_relaxation_time_by_axis_1e18_per_ohm_m_s": {"best conducting": {"300 K": [0.0042, 0.042, 0.42, 3.7], "600 K": [0.0025, 0.025, 0.25, 2.2], "900 K": [0.0019, 0.019, 0.19, 1.7]}, "second": {"300 K": [0.0013, 0.013, 0.13, 1.2], "600 K": [0.00095, 0.0095, 0.094, 0.87], "900 K": [0.00085, 0.0085, 0.085, 0.81]}, "third": {"300 K": [0.0011, 0.011, 0.11, 0.89], "600 K": [0.00062, 0.0062, 0.062, 0.54], "900 K": [0.00044, 0.0044, 0.043, 0.39]}}, "fermi_level_below_the_valence_band_top_eV": {"300 K": [-0.19, -0.13, -0.07, 0.0], "600 K": [-0.41, -0.29, -0.17, -0.04], "900 K": [-0.64, -0.46, -0.28, -0.1]}, "conductivity_mass_in_electron_masses": {"300 K": [13, 13, 13, 15], "600 K": [21, 21, 21, 23], "900 K": [27, 27, 27, 29]}, "seebeck_mass_in_electron_masses": {"300 K": [7.1, 7.1, 7.0, 5.6], "600 K": [4.8, 4.8, 4.7, 4.3], "900 K": [4.6, 4.6, 4.6, 4.5]}, "highest_power_factor_over_relaxation_time_1e10_W_per_m_K2_s": {"300 K": 4.4, "600 K": 4.3, "900 K": 5.7}, "doping_at_that_power_factor_per_cm3": {"300 K": 5e+20, "600 K": 9e+20, "900 K": 1e+21}, "seebeck_coefficient_at_that_power_factor_microvolt_per_K": {"300 K": 199, "600 K": 198, "900 K": 240}, "gap_of_these_bands_eV": 5.42}, "structure": {"cell": {"a": 13.088, "b": 13, "c": 8.405, "beta": 99.95}, "sites": [["Sr", "8f", 0.1847, 0.2473, 0.202], ["Al", "8f", 0.0799, 0.3704, 0.5231], ["Al", "8f", 0.1332, 0.0728, 0.8863], ["Si", "8f", 0.0786, 0.1371, 0.5126], ["Si", "8f", 0.1416, 0.4237, 0.8992], ["O", "8f", 0.0461, 0.1319, 0.9948], ["O", "8f", 0.0545, 0.3742, 0.9923], ["O", "8f", 0.1078, 0.25, 0.4473], ["O", "8f", 0.1196, 0.0593, 0.3876], ["O", "8f", 0.1318, 0.4532, 0.3952], ["O", "8f", 0.1386, 0.1242, 0.6969], ["O", "8f", 0.1437, 0.3754, 0.7224], ["O", "8f", 0.2498, 0.3785, 0.0042]], "relaxed_in": "r²SCAN", "starting_structure": "a calculated one from the Materials Project"}, "ground_state": {"method": "r²SCAN", "program": "dft", "energy_above_hull_meV_per_atom": 9, "magnetic_order": "none"}, "notes_on_the_results": {"notes": ["The holes are so heavy that they may hop rather than move in bands, which the calculation assumes.", "The bands have a gap of 5.42 eV, against a gap of 5.42 eV without spin–orbit coupling.", "Within 0.3 eV of their top, the valence bands have maxima at the zone-boundary point k = (0, 1, 0) (one valley), at the zone-boundary point k = (0, 1, 0) (one valley, 0.02 eV lower), at the zone-boundary point k = (0.5, 0.5, 0) (one valley, 0.11 eV lower), at Γ (one valley, 0.18 eV lower) and further off at other points. Here k is in the reciprocal axes of the conventional cell. Valleys with a barrier of under 15 meV between them count as one. Where two bands cross, the interpolation can make the crossing look like a valley.", "The sums count the calculated bands' states within 1.2 eV of the band edges, with BoltzTraP2's limit on the Fermi function's argument (fd._FD_XMAX) set to 60. For the second set, our script finds the mean squared velocity at each energy in bins of 0.005 meV, on up to eight randomly shifted k-meshes.", "BoltzTraP2 interpolated the bands from 1,356 k-points that symmetry leaves distinct, and misses further points near the edges by about 1 meV. The crystal's lattice planes lie up to 9.2 Å apart, so each k-point near a band edge was put on a line of 16 across the zone, at right angles to those planes. As a check, the sums were repeated with lines of half as many, with other random shifts. That changes the given tables of Seebeck coefficients and conductivities by 2% or less, with a coefficient's size taken as at least 86 μV/K and at most 500.", "The highest power factor is sought among the dopings of 10¹⁷ to 10²¹ per cm³ that give the coefficient the carriers' own sign, and leave the Fermi level within 0.5 eV of the gap. At 900 K it is still rising at one of those limits.", "The remaining notes are on the crystal's structure and ground state.", "The crystal lies 9 meV per atom above another structure of this formula, one from OQMD in space group P2_1/c."]}, "run_times": {"this_property": ["r²SCAN+SOC single point with band energies, 3 runs (52 atoms, 18 k-points): from 56 s (bands at 21 k-points) to 2.2 min (bands at 81 k-points) on 16 vCPUs (AMD EPYC), summing to 4.8 min.", "r²SCAN+SOC single point with band energies, 9 runs (52 atoms, 18 k-points): from 4.8 min (bands at 140 k-points) to 12 min (bands at 139 k-points) on 16 vCPUs (Intel Xeon), summing to 78 min.", "BoltzTraP2, band interpolation and Boltzmann transport, 2 runs (52 atoms, 28 bands): 65 s (660 irreducible k-points) and 70 s (1,356 irreducible k-points) on 4 vCPUs (AMD EPYC).", "BoltzTraP2, band interpolation and search for valleys (52 atoms, 28 bands, 108 irreducible k-points): 3 s on 4 vCPUs (Intel Xeon).", "Together these used 22 vCPU-hours."]}}